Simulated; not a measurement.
{"formula": "VOF3", "space_group": "P2_1/c", "property": "spin–orbit splittings at the band edges", "method": {"name": "r²SCAN with spin–orbit coupling", "program": "dft", "known_error": "In our tests on 11 semiconductors with no atom heavier than tellurium, r²SCAN's split-off energies were typically 5% under the measured ones (in Carrier and Wei, arXiv:cond-mat/0403409), while its gaps are usually too narrow, and its spin splittings have had only one test against measurement (Sakano et al., arXiv:1205.3005)."}, "notes": ["The bands, and so the gap, were made self-consistent with spin–orbit coupling, with no atom moved.", "The crystal has an inversion, which with time reversal keeps every level twofold, so no band's spins are split.", "Coordinates of k are in the reciprocal axes of the conventional cell.", "The remaining notes are on the crystal's structure and ground state.", "In our tests on thirteen oxides of pentavalent V, the gap in r²SCAN was from 13% narrower than the measured one to 30% wider, and more often wider."], "values": {"r²SCAN_gap_without_the_coupling_eV": 3.79, "r²SCAN_gap_with_the_coupling_eV": 3.79, "valence_top_at": "near k = (0.5, 0.42, 0)", "conduction_bottom_at": "near k = (0.4, 0, −0.17)", "valence_spin_splitting_meV": 0, "valence_spin_splitting_coefficient_α_eV_Å": 0, "conduction_spin_splitting_meV": 0, "conduction_spin_splitting_coefficient_α_eV_Å": 0}, "structure": {"cell": {"a": 5.484, "b": 4.991, "c": 9.255, "beta": 91.19}, "sites": [["V", "4e", 0.1745, 0.0836, 0.3758], ["O", "4e", 0.3029, 0.1664, 0.9406], ["F", "4e", 0.0478, 0.2066, 0.2102], ["F", "4e", 0.1537, 0.6365, 0.0458], ["F", "4e", 0.4105, 0.6105, 0.8146]], "relaxed_in": "r²SCAN+rVV10", "starting_structure": "a measured one from the Crystallography Open Database"}, "ground_state": {"method": "r²SCAN+rVV10", "program": "dft", "energy_above_hull_meV_per_atom": 0, "magnetic_order": "none"}, "notes_on_the_results": {"notes": ["Without the coupling, neither edge is a threefold level that lies clear of the other bands, so no split-off energy is given."]}, "run_times": {"this_property": ["r²SCAN single point (20 atoms, 36 k-points): 8 s on 4 vCPUs (AMD EPYC).", "r²SCAN single point (20 atoms, 150 k-points): 10 s on 16 vCPUs (AMD EPYC).", "r²SCAN single point with band energies, 2 runs (20 atoms, 36 k-points): 10 s (bands at 46 k-points) and 15 s (bands at 93 k-points) on 16 vCPUs (AMD EPYC).", "r²SCAN+SOC single point with band energies (20 atoms, 36 k-points, with a search for the band edges): 9.9 min on 16 vCPUs (AMD EPYC).", "Together these used 2.8 vCPU-hours."]}}